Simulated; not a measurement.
{"film": "amorphous In–Ga–Zn oxide (In:Ga:Zn = 3:2:1)", "defect": "an oxygen vacancy", "method": "Plane-wave PAW DFT in VASP 6.6.1, with the potentials In_d, Ga_d_GW, Zn, O and H, at 450 eV, in a periodic amorphous cell of about 72 metal atoms, made self-consistent at the one k-point (¼, ¼, ¼). Each run begins with a rough one in PBEsol, which in a charged cell gives a BRMIX warning, as it starts from neutral atoms. Every run is a single point at a structure that r²SCAN relaxed in our DFT code, in a cell that a learned potential had quenched. A defect's structure is a minimum from a search about one site. It needn't be the lowest there, nor its charge the stable one. The cell has one defect for about 100 O, and a uniform background cancels any charge. Its O are matched to the perfect film's by the least movement, which also names any vacant site, and a distance from the defect is from the nearest of that site and its H. r²SCAN and LAK are meta-GGAs, and HSE06 is a screened hybrid. A shift is a core electron's binding energy, as XPS sees it, less its element's mean in the perfect cell. An initial-state shift has no hole, and is that of the depth of r²SCAN's 1s level, for the metals too. A shift with the hole comes from the cost in total energy of taking an electron from one atom's O 1s, In 3d, Ga 2p or Zn 2p shell and out of the cell, while the valence electrons relax, without spin, and the atoms and the other core electrons are held. That cost less the 1s level's depth is set against its mean over eight O, or two atoms of that metal, drawn at random from the perfect cell, and the difference is added to the initial-state shift. A defect's cell is aligned with the perfect one on the levels of the half of the atoms that lie furthest from the defect. The atoms described are any hydroxyl's O, the nearest metal to any H on metal and, where electrons are trapped, the nearby metal or pair of metals whose spheres gain most s electrons in r²SCAN. Beside an H, those must also match the metals that hold the electrons in our DFT code. If that leaves no O or no metal, the most changed one is added, which is that within 4 Å whose 1s level the defect moves most, up or down. In, Ga and Zn count as bonded to O within 2.65, 2.35 and 2.5 Å, and to H within 2.45, 2.2 and 2.25, and H to O within 1.3.", "film's_making": "The film is modelled by 8 cubic, periodic and stoichiometric cells of 174 atoms, with no surface and no hydrogen of their own. A learned potential cooled each from a melt, at 10 K/ps from 1,900 to 700 K, at no pressure. r²SCAN relaxed the cells to zero pressure, though a cube keeps a shear stress of about 1 GPa, and aged them: it put a vacancy (neutral, and +2) or a proton at each O, or a hydride beside each metal atom, relaxed, undid that and relaxed again, and kept any form that was over 0.04 eV lower with no O–O or metal–metal bond. A wider search can still find lower ones. A sputtered or ALD film isn't made so, and its structure may differ.", "known_errors": "An initial-state shift can have the wrong sign beside a defect: in our first 450 or so defects, r²SCAN's hole added 0.4 to 1.0 eV at a hydroxyl, and took 0.3 to 1.0 eV from a metal with trapped electrons, 0.2 ± 0.1 from a hydride's metal and 0.1 ± 0.2 from an O beside a vacancy. Beside a charged defect that was alone, with no free carriers, the shifts would be roughly 0.2 eV higher for each positive charge and lower for each negative one, which can be 100% of them, and that isn't added. The few drawn atoms leave the zero of the shifts with a hole unsure by about 0.04 eV, or 8% of a shift of 0.5 eV. In five defects' cells, a cutoff of 600 eV or four k-points moved r²SCAN's shifts by at most 0.01 eV, or 2% of their mean size. Between gases, such shifts were within about 5% of those of PySCF with all electrons, though each metal had only two or three gases. No larger cell was tried, and no second code has repeated a film.", "lab_check": "Against hydroxyls' measured O 1s shifts in eight crystalline hydroxides and oxyhydroxides, r²SCAN's were 14% (0.16 eV) off on average, mostly too small, which passes our bar of 25%. LAK's and HSE06's were 12% off. In amorphous InGaZnO₄, ZnGa₂O₄ and ZnAl₂O₄, seven separations of O 1s from a metal's line, less the same in that metal's own oxide, were 92% (0.23 eV) off in r²SCAN, which misses that bar, though the sources themselves scatter by 0.1 to 0.3 eV. The shifts of metal–metal bonds in GaSe and InSe had the right sign and were 33% too small, but are too few for a test. No shift at a vacancy or a hydride was checked.", "series": "XPS shifts: oxygen vacancies in amorphous In–Ga–Zn oxide (In:Ga:Zn = 3:2:1)", "cell": {"name": "cell 8, site 129", "atoms_with_no_defect": "In36 Ga24 Zn12 O102", "side_Å": 13.08, "film's_density_g/cm³": 6.15}, "charge": "+2", "metals_about_the_vacant_site_in_the_perfect_film": "In2GaZn", "atoms_within_4_Å_of_the_defect_or_described_below,_by_their_numbers_in_this_cell,_xyz_in_Å": "the vacant site: 0.00 0.00 0.00; O 84: 1.66 0.98 -0.43; In 30: -1.87 0.02 1.61; Zn 60: 0.61 1.68 -1.80; In 13: 1.40 1.50 1.57; O 150: -1.88 1.87 0.64; O 90: -0.20 0.64 2.68; O 78: 0.60 -2.79 -0.22; O 124: -1.78 -2.01 1.33; O 110: -1.47 -1.76 -2.01; O 94: -0.93 1.09 -2.70; Ga 37: -0.11 -2.70 1.47; Ga 38: -2.22 -0.07 -2.16; In 26: 2.96 -0.49 -1.11; Ga 59: 0.26 -2.43 -2.06; O 129: 2.42 -0.28 2.14; O 122: 1.54 -1.19 -2.64; O 145: -3.26 0.10 -0.60; O 81: 0.56 3.41 1.20", "atoms": [{"line": "O 1s of atom 84", "is": "the most changed O within 4 Å", "neighbours_(and_how_many_O_each_metal_has)": "Zn at 1.86 Å (4 O), In at 2.07 Å (5 O), In at 2.09 Å (5 O)", "from_the_defect_Å": 1.98, "in_the_perfect_film": "Zn at 1.95 Å (5 O), In at 2.15 Å (5 O), In at 2.17 Å (5 O), In at 2.22 Å (6 O)", "moved_from_there_Å": 0.78, "initial-state_shift_in_r²SCAN_eV": -0.23, "of_which_the_change_from_the_perfect_film_eV": -0.56, "shift_with_the_hole_eV": {"r²SCAN": -0.27, "LAK": -0.27, "HSE06": -0.31}}, {"line": "In 3d of atom 30", "is": "the most changed metal within 4 Å", "neighbours": "O at 2.05, 2.08, 2.09, 2.13 and 2.61 Å; nearest metal Ga at 3.18 Å", "from_the_defect_Å": 2.47, "in_the_perfect_film": "O at 2.09, 2.09, 2.13, 2.21, 2.22 and 2.57 Å; nearest metal Ga at 3.17 Å", "moved_from_there_Å": 0.26, "initial-state_shift_in_r²SCAN_eV": 0.3, "of_which_the_change_from_the_perfect_film_eV": 0.53, "shift_with_the_hole_eV": {"r²SCAN": 0.28, "LAK": 0.26, "HSE06": 0.34}}], "other_atoms_within_4_Å": {"columns": "the atom (and its neighbours), its distance from the defect in Å, its initial-state shift in r²SCAN, and the change in that from the perfect film, in eV", "rows": ["Zn 60 (4 O, was 5 O) 2.53 -0.14 -0.30", "In 13 (5 O, was 6 O) 2.58 -0.33 -0.11", "O 150 (InGa2) 2.73 0.17 0.33", "O 90 (In3) 2.77 -0.21 0.23", "O 78 (InGa2) 2.86 0.23 -0.09", "O 124 (In2Ga) 3.00 -0.04 0.16", "O 110 (InGa2) 3.05 -0.38 -0.27", "O 94 (Ga2Zn) 3.06 -0.67 -0.14", "Ga 37 (4 O) 3.07 -0.06 -0.02", "Ga 38 (4 O) 3.10 -0.42 -0.18", "In 26 (5 O) 3.20 -0.10 -0.24", "Ga 59 (5 O, was 4 O) 3.20 0.04 0.27", "O 129 (InGaZn) 3.24 -0.54 -0.11", "O 122 (In2Ga) 3.28 -0.36 -0.32", "O 145 (InGa2Zn) 3.32 0.03 -0.05", "O 81 (In3Ga) 3.66 -0.05 0.03"]}, "initial-state_shifts_in_r²SCAN_of_the_cell's_101_O": {"mean_change_from_the_perfect_film_of_the_11_within_4_Å_eV": -0.07, "greatest_eV": {"here": 1.26, "at_the_same_sites_in_the_perfect_film": 1.36}, "number_over_+0.8_eV": {"here": 2, "at_the_same_sites_in_the_perfect_film": 2}}, "rough_addition_to_the_shifts_beside_the_defect_if_it_were_alone,_with_no_background_or_free_carriers,_as_a_point_charge_in_the_film's_calculated_static_permittivity_eV": 0.36, "mean_seconds_for_one_hole_on_16_vCPUs,_with_the_last_two_starting_from_r²SCAN's_orbitals": {"the start in PBEsol": 496, "r²SCAN": 510, "LAK": 653, "HSE06": 3130}, "run_times": ["r²SCAN ground state, with core levels and field gradients, in VASP, 2 runs (173 to 174 atoms): 610 to 703 s each on 16 vCPUs (Intel Xeon).", "single points with a core hole in r²SCAN, then LAK, then HSE06, in VASP, 2 runs (173 atoms): 3,826 to 5,758 s each on 16 vCPUs (AMD EPYC, Intel Xeon).", "LAK ground state, with core levels and field gradients, in VASP (173 atoms): 941 s on 16 vCPUs (Intel Xeon).", "HSE06 ground state, with core levels and field gradients, in VASP (173 atoms): 4,492 s on 16 vCPUs (AMD EPYC)."]}